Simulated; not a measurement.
{"series": "A molecule breaks one of a surface atom's bonds (the etchant: HF; the proton's relay: none; the surface: Si(100)-(2×1), with one F on each dimer atom; the site: 1; the atom's end groups at first: F; the atom's replaced neighbours: 1 Ge; the kind of bond: one to the solid; the earlier steps' gas: F₂)", "what_changes": "the number of earlier steps on that atom, and where an atom has unlike bonds the one that breaks", "about": "These values are gathered from the members' own records, and the series may have further members that aren't given here. A pair of members is compared in the methods that have both. The methods disagree on it if two put it in opposite orders, each by more than any stated margin, and it's otherwise too close to tell if one is within that margin. Signs are counted likewise. A percentage is null where the mean size is within the margin. Agreement between methods doesn't show that they're right.", "quantities": [{"quantity": "the barrier from the lowest earlier minimum on the surface to the saddle, in eV", "methods_and_checks": ["Plane-wave PAW DFT on slabs in VASP 6.6.1, with no zero-point terms. A learned potential proposed the structures, r²SCAN+rVV10 converged them, and any other method is a single point on those. Where 17 saddles from the same search were set against experiments, mostly for small molecules on silicon and metals, r²SCAN+rVV10's energy from the gas was off by 0.38 eV on average (70% of their mean size), and too low in 16. Against seven measured activation energies of eliminations from silanes, halodisilanes and germanes in the gas, r²SCAN+rVV10 with zero-point terms was off by 0.18 eV on average (8%), and missed our mark on the changes between like reactions (0.28 eV off, or about 100% of their mean size). On those molecules ωB97M-V (7%) and CCSD(T) (5%) met our marks. The highest step of one atom's removal didn't predict the measured activation energies of eight whole etches of Si and SiO₂, and missed our mark. Three of those, all by halogens or their atoms, had a stage for which no path to a stable product was found, and the other five were off by 0.8 eV on average (about 80%). These checks, and any counts of repeated searches, are from calculations in our DFT code, another code. The quickest 26 of 28 steps that were searched afresh in both codes had the same sort of outcome, though in one a search found only a part of the path. Their r²SCAN+rVV10 barriers and other energies differed by a mean 0.018 eV (under 2%), and by at most 0.05 eV but for two reaction energies (0.13 and 0.28 eV), whose searches probably found different products. The other 2 weren't compared. RPBE has no dispersion term, so can put a state that dispersion binds, as it does a large adsorbed molecule, far too high. The methods' agreement is therefore also counted without it. A value “on a cluster” is a hybrid's on the slab, corrected to the named method on a cluster that is cut from it, and so isn't independent of that hybrid's."], "members": [{"member": "0, (*Ge)(*Si)(*SiF)SiF, bond to *Ge (a back bond)", "r²SCAN+rVV10": 1.44, "HSE06-D3(BJ)": 1.57, "rev-vdW-DF2": 1.37, "RPBE": 1.46, "ωB97M-V on a cluster": 1.59}, {"member": "0, (*Ge)(*Si)(*SiF)SiF, bond to *Si (a back bond)", "r²SCAN+rVV10": 1.55, "HSE06-D3(BJ)": 1.66, "rev-vdW-DF2": 1.48, "RPBE": 1.53, "ωB97M-V on a cluster": 1.71}, {"member": "1, (*Ge)(*Si)SiF₂, bond to *Si (a back bond)", "r²SCAN+rVV10": 1.38, "CCSD(T) on a cluster": 1.74, "HSE06-D3(BJ)": 1.53, "rev-vdW-DF2": 1.34, "RPBE": 1.34, "ωB97M-V on a cluster": 1.62}], "agreement": {"margin": 0.03, "all methods but RPBE and ωB97M-V on a cluster and CCSD(T) on a cluster": {"on_each_member's_sign": {"agree": 3, "disagree": 0}, "on_each_pair's_order": {"agree": 2, "disagree": 0, "too_close_to_tell": 1}}, "all methods": {"on_each_member's_sign": {"agree": 3, "disagree": 0}, "on_each_pair's_order": {"agree": 2, "disagree": 0, "too_close_to_tell": 1}}, "HSE06-D3(BJ) against r²SCAN+rVV10": {"on_each_member's_sign": {"agree": 3, "disagree": 0}, "on_each_pair's_order": {"agree": 3, "disagree": 0}, "mean_difference": 0.13, "mean_absolute_difference_as_percent_of_the_mean_size": 8.9, "mean_absolute_difference_in_changes_between_members_as_percent_of_their_mean_size": 23.5}, "rev-vdW-DF2 against r²SCAN+rVV10": {"on_each_member's_sign": {"agree": 3, "disagree": 0}, "on_each_pair's_order": {"agree": 2, "disagree": 0, "too_close_to_tell": 1}, "mean_difference": -0.06, "mean_absolute_difference_as_percent_of_the_mean_size": 4.1, "mean_absolute_difference_in_changes_between_members_as_percent_of_their_mean_size": 17.6}, "RPBE against r²SCAN+rVV10": {"on_each_member's_sign": {"agree": 3, "disagree": 0}, "on_each_pair's_order": {"agree": 3, "disagree": 0}, "mean_difference": -0.0133, "mean_absolute_difference_as_percent_of_the_mean_size": 1.8, "mean_absolute_difference_in_changes_between_members_as_percent_of_their_mean_size": 35.3}, "ωB97M-V on a cluster against r²SCAN+rVV10": {"on_each_member's_sign": {"agree": 3, "disagree": 0}, "on_each_pair's_order": {"agree": 2, "disagree": 0, "too_close_to_tell": 1}, "mean_difference": 0.183, "mean_absolute_difference_as_percent_of_the_mean_size": 12.6, "mean_absolute_difference_in_changes_between_members_as_percent_of_their_mean_size": 52.9}}}, {"quantity": "the largest rise on the whole way from the reactants to the products, any desorption included, in eV", "methods_and_checks": ["Plane-wave PAW DFT on slabs in VASP 6.6.1, with no zero-point terms. A learned potential proposed the structures, r²SCAN+rVV10 converged them, and any other method is a single point on those. Where 17 saddles from the same search were set against experiments, mostly for small molecules on silicon and metals, r²SCAN+rVV10's energy from the gas was off by 0.38 eV on average (70% of their mean size), and too low in 16. Against seven measured activation energies of eliminations from silanes, halodisilanes and germanes in the gas, r²SCAN+rVV10 with zero-point terms was off by 0.18 eV on average (8%), and missed our mark on the changes between like reactions (0.28 eV off, or about 100% of their mean size). On those molecules ωB97M-V (7%) and CCSD(T) (5%) met our marks. The highest step of one atom's removal didn't predict the measured activation energies of eight whole etches of Si and SiO₂, and missed our mark. Three of those, all by halogens or their atoms, had a stage for which no path to a stable product was found, and the other five were off by 0.8 eV on average (about 80%). These checks, and any counts of repeated searches, are from calculations in our DFT code, another code. The quickest 26 of 28 steps that were searched afresh in both codes had the same sort of outcome, though in one a search found only a part of the path. Their r²SCAN+rVV10 barriers and other energies differed by a mean 0.018 eV (under 2%), and by at most 0.05 eV but for two reaction energies (0.13 and 0.28 eV), whose searches probably found different products. The other 2 weren't compared. RPBE has no dispersion term, so can put a state that dispersion binds, as it does a large adsorbed molecule, far too high. The methods' agreement is therefore also counted without it. A value “on a cluster” is a hybrid's on the slab, corrected to the named method on a cluster that is cut from it, and so isn't independent of that hybrid's."], "members": [{"member": "0, (*Ge)(*Si)(*SiF)SiF, bond to *Ge (a back bond)", "r²SCAN+rVV10": 1.44, "HSE06-D3(BJ)": 1.57, "rev-vdW-DF2": 1.37, "RPBE": 1.46, "ωB97M-V on a cluster": 1.59}, {"member": "0, (*Ge)(*Si)(*SiF)SiF, bond to *Si (a back bond)", "r²SCAN+rVV10": 1.55, "HSE06-D3(BJ)": 1.66, "rev-vdW-DF2": 1.48, "RPBE": 1.53, "ωB97M-V on a cluster": 1.71}, {"member": "1, (*Ge)(*Si)SiF₂, bond to *Si (a back bond)", "r²SCAN+rVV10": 1.38, "CCSD(T) on a cluster": 1.74, "HSE06-D3(BJ)": 1.53, "rev-vdW-DF2": 1.34, "RPBE": 1.43, "ωB97M-V on a cluster": 1.62}], "agreement": {"margin": 0.03, "all methods but RPBE and ωB97M-V on a cluster and CCSD(T) on a cluster": {"on_each_member's_sign": {"agree": 3, "disagree": 0}, "on_each_pair's_order": {"agree": 2, "disagree": 0, "too_close_to_tell": 1}}, "all methods": {"on_each_member's_sign": {"agree": 3, "disagree": 0}, "on_each_pair's_order": {"agree": 2, "disagree": 0, "too_close_to_tell": 1}}, "HSE06-D3(BJ) against r²SCAN+rVV10": {"on_each_member's_sign": {"agree": 3, "disagree": 0}, "on_each_pair's_order": {"agree": 3, "disagree": 0}, "mean_difference": 0.13, "mean_absolute_difference_as_percent_of_the_mean_size": 8.9, "mean_absolute_difference_in_changes_between_members_as_percent_of_their_mean_size": 23.5}, "rev-vdW-DF2 against r²SCAN+rVV10": {"on_each_member's_sign": {"agree": 3, "disagree": 0}, "on_each_pair's_order": {"agree": 2, "disagree": 0, "too_close_to_tell": 1}, "mean_difference": -0.06, "mean_absolute_difference_as_percent_of_the_mean_size": 4.1, "mean_absolute_difference_in_changes_between_members_as_percent_of_their_mean_size": 17.6}, "RPBE against r²SCAN+rVV10": {"on_each_member's_sign": {"agree": 3, "disagree": 0}, "on_each_pair's_order": {"agree": 2, "disagree": 0, "too_close_to_tell": 1}, "mean_difference": 0.0167, "mean_absolute_difference_as_percent_of_the_mean_size": 2.1, "mean_absolute_difference_in_changes_between_members_as_percent_of_their_mean_size": 41.2}, "ωB97M-V on a cluster against r²SCAN+rVV10": {"on_each_member's_sign": {"agree": 3, "disagree": 0}, "on_each_pair's_order": {"agree": 2, "disagree": 0, "too_close_to_tell": 1}, "mean_difference": 0.183, "mean_absolute_difference_as_percent_of_the_mean_size": 12.6, "mean_absolute_difference_in_changes_between_members_as_percent_of_their_mean_size": 52.9}}}, {"quantity": "the saddle's energy from the gas, in eV", "methods_and_checks": ["Plane-wave PAW DFT on slabs in VASP 6.6.1, with no zero-point terms. A learned potential proposed the structures, r²SCAN+rVV10 converged them, and any other method is a single point on those. Where 17 saddles from the same search were set against experiments, mostly for small molecules on silicon and metals, r²SCAN+rVV10's energy from the gas was off by 0.38 eV on average (70% of their mean size), and too low in 16. Against seven measured activation energies of eliminations from silanes, halodisilanes and germanes in the gas, r²SCAN+rVV10 with zero-point terms was off by 0.18 eV on average (8%), and missed our mark on the changes between like reactions (0.28 eV off, or about 100% of their mean size). On those molecules ωB97M-V (7%) and CCSD(T) (5%) met our marks. The highest step of one atom's removal didn't predict the measured activation energies of eight whole etches of Si and SiO₂, and missed our mark. Three of those, all by halogens or their atoms, had a stage for which no path to a stable product was found, and the other five were off by 0.8 eV on average (about 80%). These checks, and any counts of repeated searches, are from calculations in our DFT code, another code. The quickest 26 of 28 steps that were searched afresh in both codes had the same sort of outcome, though in one a search found only a part of the path. Their r²SCAN+rVV10 barriers and other energies differed by a mean 0.018 eV (under 2%), and by at most 0.05 eV but for two reaction energies (0.13 and 0.28 eV), whose searches probably found different products. The other 2 weren't compared. RPBE has no dispersion term, so can put a state that dispersion binds, as it does a large adsorbed molecule, far too high. The methods' agreement is therefore also counted without it. A value “on a cluster” is a hybrid's on the slab, corrected to the named method on a cluster that is cut from it, and so isn't independent of that hybrid's."], "members": [{"member": "0, (*Ge)(*Si)(*SiF)SiF, bond to *Ge (a back bond)", "r²SCAN+rVV10": 1.03, "HSE06-D3(BJ)": 1.26, "rev-vdW-DF2": 1.04, "RPBE": 1.46, "ωB97M-V on a cluster": 1.26}, {"member": "0, (*Ge)(*Si)(*SiF)SiF, bond to *Si (a back bond)", "r²SCAN+rVV10": 1.12, "HSE06-D3(BJ)": 1.34, "rev-vdW-DF2": 1.12, "RPBE": 1.53, "ωB97M-V on a cluster": 1.35}, {"member": "1, (*Ge)(*Si)SiF₂, bond to *Si (a back bond)", "r²SCAN+rVV10": 1.0, "CCSD(T) on a cluster": 1.48, "HSE06-D3(BJ)": 1.27, "rev-vdW-DF2": 1.04, "RPBE": 1.43, "ωB97M-V on a cluster": 1.32}], "agreement": {"margin": 0.03, "all methods but RPBE and ωB97M-V on a cluster and CCSD(T) on a cluster": {"on_each_member's_sign": {"agree": 3, "disagree": 0}, "on_each_pair's_order": {"agree": 2, "disagree": 0, "too_close_to_tell": 1}}, "all methods": {"on_each_member's_sign": {"agree": 3, "disagree": 0}, "on_each_pair's_order": {"agree": 1, "disagree": 0, "too_close_to_tell": 2}}, "HSE06-D3(BJ) against r²SCAN+rVV10": {"on_each_member's_sign": {"agree": 3, "disagree": 0}, "on_each_pair's_order": {"agree": 2, "disagree": 0, "too_close_to_tell": 1}, "mean_difference": 0.24, "mean_absolute_difference_as_percent_of_the_mean_size": 22.9, "mean_absolute_difference_in_changes_between_members_as_percent_of_their_mean_size": 41.7}, "rev-vdW-DF2 against r²SCAN+rVV10": {"on_each_member's_sign": {"agree": 3, "disagree": 0}, "on_each_pair's_order": {"agree": 2, "disagree": 0, "too_close_to_tell": 1}, "mean_difference": 0.0167, "mean_absolute_difference_as_percent_of_the_mean_size": 1.6, "mean_absolute_difference_in_changes_between_members_as_percent_of_their_mean_size": 33.3}, "RPBE against r²SCAN+rVV10": {"on_each_member's_sign": {"agree": 3, "disagree": 0}, "on_each_pair's_order": {"agree": 2, "disagree": 0, "too_close_to_tell": 1}, "mean_difference": 0.423, "mean_absolute_difference_as_percent_of_the_mean_size": 40.3, "mean_absolute_difference_in_changes_between_members_as_percent_of_their_mean_size": 16.7}, "ωB97M-V on a cluster against r²SCAN+rVV10": {"on_each_member's_sign": {"agree": 3, "disagree": 0}, "on_each_pair's_order": {"agree": 1, "disagree": 0, "too_close_to_tell": 2}, "mean_difference": 0.26, "mean_absolute_difference_as_percent_of_the_mean_size": 24.8, "mean_absolute_difference_in_changes_between_members_as_percent_of_their_mean_size": 75.0}}}, {"quantity": "the adsorption energy, in eV", "methods_and_checks": ["Plane-wave PAW DFT on slabs in VASP 6.6.1, with no zero-point terms. A learned potential proposed the structures, r²SCAN+rVV10 converged them, and any other method is a single point on those. Where 17 saddles from the same search were set against experiments, mostly for small molecules on silicon and metals, r²SCAN+rVV10's energy from the gas was off by 0.38 eV on average (70% of their mean size), and too low in 16. Against seven measured activation energies of eliminations from silanes, halodisilanes and germanes in the gas, r²SCAN+rVV10 with zero-point terms was off by 0.18 eV on average (8%), and missed our mark on the changes between like reactions (0.28 eV off, or about 100% of their mean size). On those molecules ωB97M-V (7%) and CCSD(T) (5%) met our marks. The highest step of one atom's removal didn't predict the measured activation energies of eight whole etches of Si and SiO₂, and missed our mark. Three of those, all by halogens or their atoms, had a stage for which no path to a stable product was found, and the other five were off by 0.8 eV on average (about 80%). These checks, and any counts of repeated searches, are from calculations in our DFT code, another code. The quickest 26 of 28 steps that were searched afresh in both codes had the same sort of outcome, though in one a search found only a part of the path. Their r²SCAN+rVV10 barriers and other energies differed by a mean 0.018 eV (under 2%), and by at most 0.05 eV but for two reaction energies (0.13 and 0.28 eV), whose searches probably found different products. The other 2 weren't compared. RPBE has no dispersion term, so can put a state that dispersion binds, as it does a large adsorbed molecule, far too high. The methods' agreement is therefore also counted without it. A value “on a cluster” is a hybrid's on the slab, corrected to the named method on a cluster that is cut from it, and so isn't independent of that hybrid's."], "members": [{"member": "0, (*Ge)(*Si)(*SiF)SiF, bond to *Ge (a back bond)", "r²SCAN+rVV10": -0.41, "HSE06-D3(BJ)": -0.3, "rev-vdW-DF2": -0.34, "RPBE": 0.0, "ωB97M-V on a cluster": -0.33}, {"member": "0, (*Ge)(*Si)(*SiF)SiF, bond to *Si (a back bond)", "r²SCAN+rVV10": -0.43, "HSE06-D3(BJ)": -0.32, "rev-vdW-DF2": -0.36, "RPBE": -0.01, "ωB97M-V on a cluster": -0.36}, {"member": "1, (*Ge)(*Si)SiF₂, bond to *Si (a back bond)", "r²SCAN+rVV10": -0.38, "CCSD(T) on a cluster": -0.26, "HSE06-D3(BJ)": -0.26, "rev-vdW-DF2": -0.29, "RPBE": 0.09, "ωB97M-V on a cluster": -0.3}], "agreement": {"margin": 0.03, "all methods but RPBE and ωB97M-V on a cluster and CCSD(T) on a cluster": {"on_each_member's_sign": {"agree": 3, "disagree": 0}, "on_each_pair's_order": {"agree": 1, "disagree": 0, "too_close_to_tell": 2}}, "all methods": {"on_each_member's_sign": {"agree": 0, "disagree": 1, "too_close_to_tell": 2}, "on_each_pair's_order": {"agree": 1, "disagree": 0, "too_close_to_tell": 2}}, "HSE06-D3(BJ) against r²SCAN+rVV10": {"on_each_member's_sign": {"agree": 3, "disagree": 0}, "on_each_pair's_order": {"agree": 1, "disagree": 0, "too_close_to_tell": 2}, "mean_difference": 0.113, "mean_absolute_difference_as_percent_of_the_mean_size": 27.9, "mean_absolute_difference_in_changes_between_members_as_percent_of_their_mean_size": 20.0}, "rev-vdW-DF2 against r²SCAN+rVV10": {"on_each_member's_sign": {"agree": 3, "disagree": 0}, "on_each_pair's_order": {"agree": 1, "disagree": 0, "too_close_to_tell": 2}, "mean_difference": 0.0767, "mean_absolute_difference_as_percent_of_the_mean_size": 18.9, "mean_absolute_difference_in_changes_between_members_as_percent_of_their_mean_size": 40.0}, "RPBE against r²SCAN+rVV10": {"on_each_member's_sign": {"agree": 0, "disagree": 1, "too_close_to_tell": 2}, "on_each_pair's_order": {"agree": 1, "disagree": 0, "too_close_to_tell": 2}, "mean_difference": 0.433, "mean_absolute_difference_as_percent_of_the_mean_size": 106.6, "mean_absolute_difference_in_changes_between_members_as_percent_of_their_mean_size": 120.0}, "ωB97M-V on a cluster against r²SCAN+rVV10": {"on_each_member's_sign": {"agree": 3, "disagree": 0}, "on_each_pair's_order": {"agree": 1, "disagree": 0, "too_close_to_tell": 2}, "mean_difference": 0.0767, "mean_absolute_difference_as_percent_of_the_mean_size": 18.9, "mean_absolute_difference_in_changes_between_members_as_percent_of_their_mean_size": 20.0}}}, {"quantity": "the reaction energy, in eV", "methods_and_checks": ["Plane-wave PAW DFT on slabs in VASP 6.6.1, with no zero-point terms. A learned potential proposed the structures, r²SCAN+rVV10 converged them, and any other method is a single point on those. Where 17 saddles from the same search were set against experiments, mostly for small molecules on silicon and metals, r²SCAN+rVV10's energy from the gas was off by 0.38 eV on average (70% of their mean size), and too low in 16. Against seven measured activation energies of eliminations from silanes, halodisilanes and germanes in the gas, r²SCAN+rVV10 with zero-point terms was off by 0.18 eV on average (8%), and missed our mark on the changes between like reactions (0.28 eV off, or about 100% of their mean size). On those molecules ωB97M-V (7%) and CCSD(T) (5%) met our marks. The highest step of one atom's removal didn't predict the measured activation energies of eight whole etches of Si and SiO₂, and missed our mark. Three of those, all by halogens or their atoms, had a stage for which no path to a stable product was found, and the other five were off by 0.8 eV on average (about 80%). These checks, and any counts of repeated searches, are from calculations in our DFT code, another code. The quickest 26 of 28 steps that were searched afresh in both codes had the same sort of outcome, though in one a search found only a part of the path. Their r²SCAN+rVV10 barriers and other energies differed by a mean 0.018 eV (under 2%), and by at most 0.05 eV but for two reaction energies (0.13 and 0.28 eV), whose searches probably found different products. The other 2 weren't compared. RPBE has no dispersion term, so can put a state that dispersion binds, as it does a large adsorbed molecule, far too high. The methods' agreement is therefore also counted without it. A value “on a cluster” is a hybrid's on the slab, corrected to the named method on a cluster that is cut from it, and so isn't independent of that hybrid's."], "members": [{"member": "0, (*Ge)(*Si)(*SiF)SiF, bond to *Ge (a back bond)", "r²SCAN+rVV10": -0.66, "HSE06-D3(BJ)": -0.41, "rev-vdW-DF2": -0.51, "RPBE": -0.1, "ωB97M-V on a cluster": -0.57}, {"member": "0, (*Ge)(*Si)(*SiF)SiF, bond to *Si (a back bond)", "r²SCAN+rVV10": -0.85, "HSE06-D3(BJ)": -0.59, "rev-vdW-DF2": -0.7, "RPBE": -0.31, "ωB97M-V on a cluster": -0.8}, {"member": "1, (*Ge)(*Si)SiF₂, bond to *Si (a back bond)", "r²SCAN+rVV10": -1.3, "CCSD(T) on a cluster": -1.25, "HSE06-D3(BJ)": -1.06, "rev-vdW-DF2": -1.12, "RPBE": -0.77, "ωB97M-V on a cluster": -1.3}], "agreement": {"margin": 0.03, "all methods but RPBE and ωB97M-V on a cluster and CCSD(T) on a cluster": {"on_each_member's_sign": {"agree": 3, "disagree": 0}, "on_each_pair's_order": {"agree": 3, "disagree": 0}}, "all methods": {"on_each_member's_sign": {"agree": 3, "disagree": 0}, "on_each_pair's_order": {"agree": 3, "disagree": 0}}, "HSE06-D3(BJ) against r²SCAN+rVV10": {"on_each_member's_sign": {"agree": 3, "disagree": 0}, "on_each_pair's_order": {"agree": 3, "disagree": 0}, "mean_difference": 0.25, "mean_absolute_difference_as_percent_of_the_mean_size": 26.7, "mean_absolute_difference_in_changes_between_members_as_percent_of_their_mean_size": 3.1}, "rev-vdW-DF2 against r²SCAN+rVV10": {"on_each_member's_sign": {"agree": 3, "disagree": 0}, "on_each_pair's_order": {"agree": 3, "disagree": 0}, "mean_difference": 0.16, "mean_absolute_difference_as_percent_of_the_mean_size": 17.1, "mean_absolute_difference_in_changes_between_members_as_percent_of_their_mean_size": 4.7}, "RPBE against r²SCAN+rVV10": {"on_each_member's_sign": {"agree": 3, "disagree": 0}, "on_each_pair's_order": {"agree": 3, "disagree": 0}, "mean_difference": 0.543, "mean_absolute_difference_as_percent_of_the_mean_size": 58.0, "mean_absolute_difference_in_changes_between_members_as_percent_of_their_mean_size": 4.7}, "ωB97M-V on a cluster against r²SCAN+rVV10": {"on_each_member's_sign": {"agree": 3, "disagree": 0}, "on_each_pair's_order": {"agree": 3, "disagree": 0}, "mean_difference": 0.0467, "mean_absolute_difference_as_percent_of_the_mean_size": 5.0, "mean_absolute_difference_in_changes_between_members_as_percent_of_their_mean_size": 14.1}}}]}